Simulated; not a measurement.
{"material": "La(001) on Al-ended Ti₂AlC(0001) (211 MAX structure)", "family": "metal films on conducting carbides and nitrides", "design": {"metal": "La(001)", "substrate": "Ti2AlC(0001):Al"}, "interface": "La(001) on Al-ended Ti₂AlC(0001) (211 MAX structure)", "metal_structure": "fcc", "model": "A clean film on a clean face, at 0 K. It is strained to a common cell with at least six of its atoms to a layer, and never to a smaller one or a multiple of that, even where the two lattices match, so it usually meets the face at many different sites. The work of adhesion is the work to part them, or twice the metal's surface energy if that is less. The contact angle follows from it by the Young–Dupré equation.", "method": "r²SCAN+rVV10 with PAW at 450 eV, in the DFT code. The learned potential PET-MAD searched for the face's reconstruction and the film's placing, and DFT relaxed the lowest that it found, with the ceramic's lower half held and the film's outer layers rigid. There is no dipole correction. Each material's crystal and surface energy, and an insulator's band edges, were calculated once beforehand, and aren't among this design's timed runs.", "check_against_measurements": {"summary": "The work of adhesion was compared with published wetting, mostly read at second hand (Samsonov 1980, Xiao 1996, Nicholas 1998, Frage 2002, and others). Nearly all is of liquid drops, whose works were divided by 0.78, the median ratio of the liquids' measured tensions to the calculated surface energies. Only six pairs on these crystals were scored, too few for a verdict. Changes between Ag, Cu, Co and Ni on TiN were 0.89 J/m² off, against 1.68 for predicting none. The one change of substrate was 2.7 J/m² off, against a single doubtful angle for Co on ZrN, so the least change is supported only for a change of metal. On TiN and TiC, Ag, Cu, Co and Sn came out 0.5 to 1.2 J/m² too high. Pairs that reacted in the laboratory or were disputed were left out, though some are allowed here, such as Co on TiC. The angle was not scored, and the height is unchecked. Those six are all on the rock salt structure. Two that were found later, Cu on Mo₂C and Ag on Ti₂SnC, were missed by 0.1 and 0.2 J/m². The second was calculated to wet fully, so its value is just twice silver's surface energy. The other structures are unchecked, as are films of Sb, Bi and compounds.", "properties": {"work of adhesion": {"bar": "missed, with an error in a change of 1.30 J/m² where at most 0.45 was allowed, on 4 independent changes where 8 were needed", "least_change_taken_as_resolved": "1.5 J/m²"}}}, "warnings": ["This face's ending names its highest atoms, or an ionic crystal's highest cation, which needn't make up its whole outer plane."], "caution": "Some of these results are doubtful; see the notes after them.", "work_of_adhesion_J_per_m2": 1.68, "work_to_part_J_per_m2": 2.17, "work_to_part_before_sides_relax_J_per_m2": 2.64, "work_to_part_by_PET_MAD_J_per_m2": 1.84, "given_back_as_sides_relax_J_per_m2": {"film": 0.2, "ceramic": 0.27}, "contact_angle_degrees": 0, "metal_surface_energy_J_per_m2": 0.84, "ceramic_surface_energy_mean_of_both_faces_J_per_m2": 2.33, "first_layer_above_highest_ceramic_atom_angstrom": 2.38, "first_layer_to_nearest_ceramic_atom": {"La–Al": {"least_angstrom": 3.03, "mean_angstrom": 3.16, "film_atoms": 7, "film_atoms_near_the_least": 7, "near_means_within_angstrom": 0.35}, "La–Ti": {"least_angstrom": 4.57, "mean_angstrom": 4.85, "film_atoms": 7, "film_atoms_near_the_least": 4, "near_means_within_angstrom": 0.35}, "La–C": {"least_angstrom": 5.84, "mean_angstrom": 6.06, "film_atoms": 7, "film_atoms_near_the_least": 5, "near_means_within_angstrom": 0.35}}, "in_the_top_angstrom_of_a_cell_of_the_bare_face": "1 Al", "area_angstrom2": 96.6, "film_principal_strains": [0.0474, -0.0365], "angle_as_laid_between_film_shortest_in_plane_bond_and_face_shortest_repeat_degrees": 12.2, "k_mesh": [3, 2, 1], "crystals": ["Ti₂AlC is indexed in P63/mmc, with a = 3.049 Å, c = 13.687 Å, as DFT relaxed it. It started from the Materials Project's entry mp-12990, which PET-MAD relaxed first."], "structure_relaxed_by_PET_MAD": {"cell_angstrom": [[6.099, -5.282, 0.0], [6.099, 10.563, 0.0], [0.0, 0.0, 33.386]], "elements": ["Al", "Al", "Al", "Al", "Al", "Al", "Al", "Al", "Al", "Al", "Al", "Al", "Ti", "Ti", "Ti", "Ti", "Ti", "Ti", "Ti", "Ti", "Ti", "Ti", "Ti", "Ti", "C", "C", "C", "C", "C", "C", "C", "C", "C", "C", "C", "C", "Ti", "Ti", "Ti", "Ti", "Ti", "Ti", "Ti", "Ti", "Ti", "Ti", "Ti", "Ti", "Al", "Al", "Al", "Al", "Al", "Al", "Al", "Al", "Al", "Al", "Al", "Al", "Ti", "Ti", "Ti", "Ti", "Ti", "Ti", "Ti", "Ti", "Ti", "Ti", "Ti", "Ti", "C", "C", "C", "C", "C", "C", "C", "C", "C", "C", "C", "C", "Ti", "Ti", "Ti", "Ti", "Ti", "Ti", "Ti", "Ti", "Ti", "Ti", "Ti", "Ti", "La", "La", "La", "La", "La", "La", "La", "La", "La", "La", "La", "La", "La", "La", "La", "La", "La", "La", "La", "La", "La", "La", "La", "La", "La", "La", "La", "La"], "positions_angstrom": [[7.695, 0.922, 16.863], [4.828, 6.023, 16.895], [6.301, -1.702, 16.954], [3.109, 3.724, 16.892], [5.957, 3.274, 16.913], [10.676, 6.372, 16.847], [1.377, 0.706, 16.956], [4.458, 0.768, 17.008], [9.054, 3.499, 17.019], [5.901, 8.836, 16.909], [2.931, -1.769, 16.84], [7.765, 6.166, 16.958], [9.177, 1.751, 14.663], [6.119, 7.046, 14.625], [7.64, -0.878, 14.612], [4.584, 4.389, 14.612], [7.602, 4.391, 14.667], [6.101, -3.514, 14.62], [3.042, 1.755, 14.684], [6.09, 1.724, 14.634], [10.65, 4.424, 14.648], [1.495, -0.888, 14.62], [4.574, -0.906, 14.655], [9.138, 7.047, 14.596], [10.672, 2.643, 13.492], [7.617, 7.926, 13.458], [9.159, 0.0, 13.469], [6.104, 5.274, 13.477], [9.134, 5.271, 13.483], [7.633, -2.649, 13.485], [4.57, 2.621, 13.487], [7.627, 2.629, 13.501], [6.085, -5.28, 13.473], [3.045, -0.002, 13.5], [6.096, -0.014, 13.48], [4.574, -2.642, 13.466], [7.627, 0.878, 12.334], [4.579, 6.162, 12.33], [6.102, -1.766, 12.328], [3.054, 3.51, 12.331], [6.102, 3.506, 12.338], [10.665, 6.157, 12.323], [1.526, 0.877, 12.336], [4.566, 0.869, 12.343], [9.141, 3.512, 12.345], [6.086, 8.804, 12.326], [3.048, -1.755, 12.325], [7.619, 6.152, 12.325], [9.148, 1.761, 10.059], [6.099, 7.042, 10.059], [7.624, -0.88, 10.059], [4.574, 4.401, 10.059], [7.624, 4.401, 10.059], [6.099, -3.521, 10.059], [3.049, 1.761, 10.059], [6.099, 1.761, 10.059], [10.673, 4.401, 10.059], [1.525, -0.88, 10.059], [4.574, -0.88, 10.059], [9.148, 7.042, 10.059], [7.623, 0.88, 7.792], [4.573, 6.161, 7.792], [6.098, -1.761, 7.792], [3.049, 3.52, 7.792], [6.098, 3.52, 7.792], [10.672, 6.161, 7.792], [1.524, 0.88, 7.792], [4.573, 0.88, 7.792], [9.148, 3.52, 7.792], [6.098, 8.802, 7.792], [3.049, -1.761, 7.792], [7.623, 6.161, 7.792], [10.672, 2.641, 6.618], [7.623, 7.922, 6.618], [9.148, -0.0, 6.618], [6.098, 5.281, 6.618], [9.148, 5.281, 6.618], [7.623, -2.641, 6.618], [4.574, 2.641, 6.618], [7.623, 2.641, 6.618], [12.197, 5.281, 6.618], [3.049, -0.0, 6.618], [6.098, -0.0, 6.618], [4.574, -2.641, 6.618], [9.148, 1.761, 5.5], [6.098, 7.042, 5.5], [7.623, -0.88, 5.5], [4.574, 4.401, 5.5], [7.623, 4.401, 5.5], [6.098, -3.521, 5.5], [3.049, 1.761, 5.5], [6.098, 1.761, 5.5], [10.672, 4.401, 5.5], [1.524, -0.88, 5.5], [4.574, -0.88, 5.5], [9.148, 7.042, 5.5], [18.43, 6.245, 19.676], [14.667, 7.448, 19.537], [16.778, 3.313, 19.615], [18.862, 9.973, 19.632], [15.545, 11.848, 19.615], [19.656, 13.65, 19.602], [22.638, 10.198, 19.633], [19.48, 4.258, 22.422], [15.804, 5.24, 22.416], [12.561, 5.921, 22.409], [20.325, 8.064, 22.428], [16.643, 8.978, 22.418], [21.11, 11.879, 22.418], [17.693, 12.77, 22.366], [18.09, 6.638, 25.271], [14.605, 7.392, 25.271], [17.219, 2.865, 25.271], [18.961, 10.41, 25.271], [15.476, 11.165, 25.271], [19.832, 14.183, 25.271], [22.446, 9.656, 25.271], [19.397, 4.374, 27.886], [15.912, 5.129, 27.886], [12.427, 5.883, 27.886], [20.268, 8.147, 27.886], [16.783, 8.901, 27.886], [21.139, 11.92, 27.886], [17.654, 12.674, 27.886]]}, "structure_relaxed_by_DFT": {"cell_angstrom": [[6.099, -5.282, 0.0], [6.099, 10.563, 0.0], [0.0, 0.0, 33.386]], "elements": ["Al", "Al", "Al", "Al", "Al", "Al", "Al", "Al", "Al", "Al", "Al", "Al", "Ti", "Ti", "Ti", "Ti", "Ti", "Ti", "Ti", "Ti", "Ti", "Ti", "Ti", "Ti", "C", "C", "C", "C", "C", "C", "C", "C", "C", "C", "C", "C", "Ti", "Ti", "Ti", "Ti", "Ti", "Ti", "Ti", "Ti", "Ti", "Ti", "Ti", "Ti", "Al", "Al", "Al", "Al", "Al", "Al", "Al", "Al", "Al", "Al", "Al", "Al", "Ti", "Ti", "Ti", "Ti", "Ti", "Ti", "Ti", "Ti", "Ti", "Ti", "Ti", "Ti", "C", "C", "C", "C", "C", "C", "C", "C", "C", "C", "C", "C", "Ti", "Ti", "Ti", "Ti", "Ti", "Ti", "Ti", "Ti", "Ti", "Ti", "Ti", "Ti", "La", "La", "La", "La", "La", "La", "La", "La", "La", "La", "La", "La", "La", "La", "La", "La", "La", "La", "La", "La", "La", "La", "La", "La", "La", "La", "La", "La"], "positions_angstrom": [[7.597, 2.112, 16.933], [5.344, 5.832, 16.882], [6.326, -1.814, 16.854], [2.747, 4.948, 16.977], [5.069, 3.009, 17.035], [10.707, 6.404, 16.765], [1.233, 0.593, 16.974], [4.124, 0.475, 17.047], [9.372, 3.971, 17.007], [5.91, 8.725, 16.861], [2.842, -1.866, 16.769], [7.946, 6.284, 16.962], [9.2, 1.751, 14.725], [6.146, 7.063, 14.586], [7.597, -0.881, 14.587], [4.539, 4.408, 14.628], [7.593, 4.397, 14.751], [6.1, -3.526, 14.566], [3.024, 1.75, 14.728], [6.048, 1.725, 14.675], [10.698, 4.441, 14.598], [1.5, -0.897, 14.576], [4.562, -0.937, 14.64], [9.152, 7.041, 14.548], [10.676, 2.644, 13.497], [7.628, 7.922, 13.413], [9.143, 0.012, 13.48], [6.093, 5.267, 13.5], [9.127, 5.258, 13.481], [7.634, -2.642, 13.483], [4.554, 2.627, 13.519], [7.618, 2.628, 13.563], [6.098, -5.282, 13.421], [3.046, 0.006, 13.5], [6.082, -0.009, 13.496], [4.574, -2.646, 13.426], [7.62, 0.9, 12.369], [4.57, 6.163, 12.348], [6.103, -1.755, 12.312], [3.054, 3.514, 12.35], [6.101, 3.504, 12.383], [10.66, 6.153, 12.295], [1.543, 0.889, 12.324], [4.561, 0.881, 12.359], [9.122, 3.498, 12.377], [6.084, 8.796, 12.297], [3.053, -1.743, 12.303], [7.612, 6.127, 12.327], [9.148, 1.761, 10.059], [6.099, 7.042, 10.059], [7.624, -0.88, 10.059], [4.574, 4.401, 10.059], [7.624, 4.401, 10.059], [6.099, -3.521, 10.059], [3.049, 1.761, 10.059], [6.099, 1.761, 10.059], [10.673, 4.401, 10.059], [1.525, -0.88, 10.059], [4.574, -0.88, 10.059], [9.148, 7.042, 10.059], [7.623, 0.88, 7.792], [4.573, 6.161, 7.792], [6.098, -1.761, 7.792], [3.049, 3.52, 7.792], [6.098, 3.52, 7.792], [10.672, 6.161, 7.792], [1.524, 0.88, 7.792], [4.573, 0.88, 7.792], [9.148, 3.52, 7.792], [6.098, 8.802, 7.792], [3.049, -1.761, 7.792], [7.623, 6.161, 7.792], [10.672, 2.641, 6.618], [7.623, 7.922, 6.618], [9.148, -0.0, 6.618], [6.098, 5.281, 6.618], [9.148, 5.281, 6.618], [7.623, -2.641, 6.618], [4.574, 2.641, 6.618], [7.623, 2.641, 6.618], [12.197, 5.281, 6.618], [3.049, -0.0, 6.618], [6.098, -0.0, 6.618], [4.574, -2.641, 6.618], [9.148, 1.761, 5.5], [6.098, 7.042, 5.5], [7.623, -0.88, 5.5], [4.574, 4.401, 5.5], [7.623, 4.401, 5.5], [6.098, -3.521, 5.5], [3.049, 1.761, 5.5], [6.098, 1.761, 5.5], [10.672, 4.401, 5.5], [1.524, -0.88, 5.5], [4.574, -0.88, 5.5], [9.148, 7.042, 5.5], [18.602, 5.911, 19.292], [14.777, 7.711, 19.222], [16.746, 3.038, 19.456], [19.261, 9.672, 19.39], [15.908, 12.116, 19.398], [19.612, 13.711, 19.604], [23.066, 10.306, 19.636], [19.472, 4.479, 22.486], [16.012, 5.352, 22.314], [12.584, 6.206, 22.275], [20.207, 8.198, 22.411], [16.773, 9.061, 22.296], [21.114, 11.966, 22.403], [17.648, 12.848, 22.409], [18.132, 6.729, 24.833], [14.647, 7.483, 24.833], [17.26, 2.956, 24.833], [19.003, 10.501, 24.833], [15.518, 11.256, 24.833], [19.874, 14.274, 24.833], [22.488, 9.747, 24.833], [19.439, 4.465, 27.448], [15.954, 5.22, 27.448], [12.468, 5.974, 27.448], [20.31, 8.238, 27.448], [16.825, 8.992, 27.448], [21.181, 12.01, 27.448], [17.696, 12.765, 27.448]]}, "work_of_adhesion_is_capped": "The calculated work to part is larger than the metal's own work of cohesion, so the work of adhesion is the latter. The work to part is the interface's, and a margin of under about 0.1 J/m² doesn't settle which would break first.", "notes_on_the_results": {"warnings": ["The first layer's atoms have moved sideways against one another by 0.7 Å in rms, so that layer has turned or rearranged under the rest of the film, and the results are for that structure. In PET-MAD this placing takes 1.84 J/m² to part, against a median of 1.84 for all 16."]}, "run_times": ["search of a film's placings with PET-MAD (124 atoms): 75 s on 16 vCPUs (Intel Xeon).", "r²SCAN+rVV10 relaxation of a slab, 5 runs (28 to 124 atoms): 39 to 2,295 s each on 16 vCPUs (AMD EPYC, Intel Xeon)."]}